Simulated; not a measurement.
{"formula": "Ta5Ga2Ge", "space_group": "I4/mcm", "property": "optical response and colour of a metal", "method": {"name": "r²SCAN", "program": "dft", "known_error": "In our tests on 21 metals, its reflectance near 633 nm missed the measured one by 4 percentage points in the median, but by 19 to 28 in copper, TiN and AuAl₂, and in an earlier test by 38 in VN."}, "notes": ["The spectrum is that of independent particles, without local fields or spin–orbit coupling. The free electrons' damping isn't calculated, but taken as 0.1 eV. The transitions between bands are smeared by 0.1 eV, and their lifetimes, which would smooth peaks and dips, are left out.", "A reflectance is a flat surface's at normal incidence, and the colour is that of its mirror reflection in daylight. They and ε are means over polarisations. The film is free-standing and has that mean ε, and the sunlight is AM1.5G. The sphere is far smaller than the wavelength, and a value for a range is a mean over photon energy.", "The lowest plasmon is taken as the first energy at which ε₁ rises through zero with an ε₂ under 2, or under 5 if that zero is sharp. The strongest peak of energy loss can lie far higher. Over 8 eV ε₁ often grazes zero, so the plasmon can be many eV wide, and another zero could have counted. Its energy hasn't been tested against measurement."], "caution": "The crystal's structure or ground state is in some doubt; see the notes after the results.", "values": {"unscreened_plasma_energy_of_free_electrons_eV": 2.93, "least_unscreened_plasma_energy_over_polarisations_eV": 2.53, "polarisation_of_plasmon_and_onset": "along c", "lowest_plasmon_eV": 20.43, "interband_onset_eV": null, "reflectance_percent": {"450 nm": 50, "550 nm": 51, "633 nm": 52, "650 nm": 52}, "permittivity_at_633_nm": {"ε1": 6.7, "ε2": 23}, "interband_ε2": {"0.5 eV": 71, "0.75 eV": 40, "1 eV": 28, "1.25 eV": 29, "1.5 eV": 23, "2 eV": 22, "3 eV": 19, "5 eV": 11}, "colour_CIELAB": {"L*": 77, "a*": 0, "b*": 1, "C*": 1}, "sunlight_absorbed_by_an_opaque_piece_percent": 46, "daylight_through_a_10_nm_film_percent": 20, "width_of_hyperbolic_range_eV": 0.0, "absorption_of_a_small_sphere_in_water_um2_per_um3": {"400 to 700 nm": 11, "700 to 1350 nm": 4.8}, "mean_interband_ε2_from_800_to_2500_nm": 35}, "structure": {"cell": {"a": 10.178, "c": 5.116}, "sites": [["Ta", "4b", 0, 0.5, 0.25], ["Ta", "16k", 0.0747, 0.2219, 0], ["Ga", "8h", 0.1661, 0.6661, 0], ["Ge", "4a", 0, 0, 0.25]], "relaxed_in": "r²SCAN", "starting_structure": "a calculated one, made by putting other elements into a structure from the Materials Project or the Crystallography Open Database and relaxing it with the learned potential PET-OMat"}, "ground_state": {"method": "r²SCAN", "program": "dft", "energy_above_hull_meV_per_atom": 43, "magnetic_order": "none"}, "notes_on_the_results": {"notes": ["The free electrons' plasma energy is 2.93 eV (2.5 across c and 3.6 along c). The plasmon is given for light polarised along c, where the crystal conducts best. That polarisation's ε₁ first rises through zero at 1.11 eV, but with an ε₂ of 31 that is too damped to count as a plasmon. The lowest zero that is sharp, or has little loss, is the plasmon at 20.43 eV.", "Up to 8 eV, the mean ε₂ of the transitions between bands has a local peak of 11 at 7.2 eV. For light polarised along c, the ε₂ of the transitions between bands is already over 1 at 0.3 eV, the lowest energy that is looked at, so no onset is given. A clear window, in which it stays under 1 just above the plasmon, is looked for only where the plasmon lies under 5 eV.", "At 633 nm, depending on the polarisation, it reflects 51% across c and 54% along c, a contrast of 3 points.", "The absorption of a small sphere of it in water has no strong, clear peak between 0.5 and 5 eV, but rises to 45 μm² per μm³ by 5 eV. The sphere's plasmon needs ε₁ near −3.5 and a small ε₂.", "From 5.16 eV to 5.98 eV, ε₁ is negative for one polarisation and positive for another, and that is the widest of several such stretches. But to count as hyperbolic it has to be larger in size than ε₂ in both, and no such range is 0.05 eV wide. Within that stretch it comes nearest at 5.64 eV, where ε is 0.65 + 9.7i across c and −1.3 + 10i along c.", "The remaining notes are on the crystal's structure and ground state.", "Another structure of this formula, one built by analogy with a form of Nb₅Ga₂Ge, in space group I4/mcm too but with its atoms arranged differently, lies 43 meV per atom below the crystal."]}, "run_times": {"this_property": ["r²SCAN single point with independent-particle optics (16 atoms, 320 k-points, 80-point k-mesh for the optics, 236 bands, k·p interpolation between the k-points): 3.6 min on 4 vCPUs (Intel Xeon)."]}}